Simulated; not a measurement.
{"material": "amorphous SiO₂/largely crystalline HfO₂ with an oxide layer of 50% Lu and 50% Nb, at 3.6×10¹⁴ cations/cm²", "family": "thinner and thicker dipole layers between amorphous silica and largely crystalline hafnia", "design": {"dopant": "Lu", "codopant": "Nb", "share": 50, "cations": 4}, "added_cations_1e14_per_cm2": {"Lu": 1.81, "Nb": 1.81}, "method": "Learned potentials made this structure. NEP89 quenched the two films, and PET-MAD relaxed them, and then, with every mass set to 25 u, melted the middle of the stack at 5000 K, held it at 3200 K for 4.5 ps, cooled it to 1400 K in 9 ps and then to 100 K, and relaxed it. r²SCAN at 500 eV (PAW, Γ point, dipole correction) then relaxed it for up to 12 steps, towards 0.12 eV/Å. Atoms tagged 0 stayed where the potentials put them, and those tagged 2 moved as one body. The undoped stacks' and crystalline oxides' values were calculated beforehand in the DFT code, with the same PAW files. A threshold shift is the vacuum step of a blank, which is the same stack with a layer of HfO₂, less this stack's. The blank's layer has as many cations as this one. What HSE06 adds to the blank is taken from a blank with eight. No cell was tested for whether bonds still join the silica to the hafnia.", "check_against_measurements": "At this dose the method failed its check. With La, Al and Y, mean shifts from the blank were 0.165 V off, where predicting no shift gives 0.166, though the three came out in the measured order. From the stack with no layer, which wasn't the check's zero, they were 0.05 V off. The measured values were interpolated or scaled from other doses, and the other elements and quantities are unchecked at this one. No measured shift was compared for Lu. No measured shift was compared for Nb.", "limits": "There is no silicon channel, gate metal or fixed charge, and the layer was put at the interface by hand. The potentials have no explicit long-range electrostatics. PET-MAD's energies favour large dipoles more than r²SCAN's do, so it probably exaggerates differences between layers. The slab's free faces can set its gap. The melt's height is fixed by an assumed volume for each oxide, which the added thickness mostly repeats.", "note": "This is one small glass. Its step scatters from glass to glass by 0.6 to 1.2 V, depending on the layer, so only the mean of many is a prediction. A state's shares are as the DFT code divides it among the atoms, and another division would give other shares.", "zero_of_the_shifts": "The blank only adds HfO₂ to HfO₂, which should shift nothing, yet its vacuum step lies 0.21 ± 0.05 V from that of the stack with no layer, for an unknown cause. So the zero of these shifts is unsure by about that much, and those from the blank were mostly more negative than the measured ones. This layer's mean shift is negative from the blank and positive from the stack with no layer, so the calculation doesn't show which way it moves a threshold.", "threshold_shift_of_all_cells_V": {"mean": -0.045, "standard_error": 0.076, "cells": 127, "mean_from_the_stack_with_no_layer": 0.175}, "r2SCAN": {"vacuum_step_hafnia_less_silica_eV": -2.01, "slab_gap_eV": 3.15, "highest_filled_state_shares": {"O": 0.93, "Si": 0.04, "Hf": 0.0, "Nb": 0.0, "Lu": 0.03}, "lowest_empty_state_shares": {"O": 0.3, "Si": 0.0, "Hf": 0.05, "Nb": 0.65, "Lu": 0.0}, "threshold_shift_V": 0.639, "largest_force_left_eV_per_angstrom": 0.103, "dopants": {"Lu": {"effective_coordination_number": 4.19, "oxygen_bond_angstrom": 2.122, "share_of_its_oxygens_on_Si": 0.56, "share_of_its_oxygens_on_Hf": 0.33}, "Nb": {"effective_coordination_number": 4.71, "oxygen_bond_angstrom": 1.927, "share_of_its_oxygens_on_Si": 0.0, "share_of_its_oxygens_on_Hf": 0.8}}, "Si_O_Si_bridges": 44, "oxygens_on_one_Si": 8, "O_O_bonds": 0}, "structure_from_the_learned_potentials": {"cell_angstrom": [10.5, 10.5, 28.0], "elements": "O O O O O O O O O Si O O Si Si O Si Si Si O O O O O O O Si O O O O O Si O O O O O O O O O O Si Si Si O Si O O O Si O O O Si Si O O Si Si Si O Si O Si Si O O Si O Si Si O Hf O O O O O O O Hf Hf O O O Hf Hf O Hf O O O Hf Hf O Hf O O O Hf O O O O O O Hf O O O O Hf O O Hf O Hf Hf O O O O Hf O Hf O O O O O Hf O Hf Hf O Hf Hf O Hf O Hf O O O Nb Nb O O O O Lu O O O Lu", "tags": "100100010010101110101101110110001101111000110010000000101110111110110000222121121221112121122211111112121211212221111122122112111222221221222122111111111111", "positions_angstrom": [[2.297, 2.581, 10.096], [7.977, 2.748, 6.844], [0.426, 9.484, 7.426], [2.39, 10.173, 13.069], [2.584, 2.646, 5.716], [4.185, 0.449, 6.177], [9.515, 9.741, 5.239], [1.579, 5.763, 9.806], [2.039, 4.202, 7.743], [7.746, 1.691, 8.039], [0.116, 9.807, 12.166], [6.371, 1.012, 7.582], [2.636, 1.154, 9.413], [0.568, 9.525, 5.8], [6.98, 3.883, 17.176], [5.287, 5.039, 9.649], [1.616, 5.88, 11.412], [9.56, 9.828, 8.214], [6.406, 10.152, 10.245], [1.297, 8.131, 5.302], [8.616, 6.117, 10.096], [4.159, 0.666, 9.61], [8.597, 4.931, 5.602], [8.593, 8.161, 11.768], [7.513, 2.036, 9.615], [2.16, 2.859, 11.706], [0.085, 3.268, 6.214], [0.052, 6.081, 15.366], [5.476, 6.262, 10.698], [8.351, 9.051, 7.458], [9.152, 0.88, 8.044], [5.559, 10.349, 6.835], [3.594, 2.516, 12.365], [8.245, 5.712, 12.681], [2.138, 6.81, 7.478], [1.799, 0.021, 10.245], [9.65, 9.406, 9.752], [6.117, 1.801, 11.828], [1.681, 4.361, 12.016], [9.245, 4.48, 8.186], [2.243, 1.184, 7.869], [7.773, 6.522, 7.553], [9.04, 6.575, 11.606], [4.488, 7.313, 11.478], [9.147, 3.828, 6.678], [1.614, 5.299, 5.42], [5.068, 3.05, 11.923], [8.038, 7.598, 5.217], [1.598, 0.23, 5.467], [6.657, 4.666, 8.813], [1.607, 3.85, 6.224], [4.051, 5.562, 8.736], [10.165, 6.702, 6.582], [6.602, 9.758, 5.696], [7.076, 1.017, 10.814], [1.216, 6.734, 6.143], [1.118, 1.699, 12.224], [5.306, 7.719, 12.8], [4.977, 9.755, 9.613], [2.69, 1.112, 6.299], [9.869, 7.538, 15.38], [2.981, 6.7, 11.794], [9.243, 9.562, 11.31], [4.269, 8.591, 10.472], [1.516, 0.106, 11.821], [8.066, 5.465, 8.734], [4.885, 3.694, 10.436], [8.377, 0.403, 11.561], [8.619, 6.443, 6.181], [5.19, 9.317, 8.067], [2.451, 5.576, 8.491], [8.099, 9.102, 5.846], [5.562, 3.96, 20.966], [4.092, 7.461, 22.353], [2.797, 2.214, 22.728], [6.949, 7.449, 17.27], [5.239, 9.21, 22.779], [6.971, 5.681, 19.081], [4.457, 7.404, 17.054], [8.092, 3.962, 20.776], [5.973, 9.222, 15.368], [6.679, 5.71, 21.257], [1.428, 2.213, 21.253], [1.755, 2.175, 19.068], [1.741, 5.615, 19.109], [4.762, 0.612, 17.198], [1.429, 9.212, 21.251], [0.484, 5.576, 17.29], [10.49, 2.21, 22.78], [3.128, 0.451, 18.639], [0.435, 8.798, 15.353], [2.798, 9.215, 22.726], [2.796, 5.716, 22.727], [4.092, 0.46, 22.356], [8.391, 3.987, 18.644], [4.558, 3.776, 17.063], [3.092, 3.969, 18.656], [4.295, 2.231, 19.003], [1.791, 0.401, 17.054], [9.562, 7.677, 17.022], [6.557, 7.73, 14.329], [2.842, 7.462, 20.769], [1.724, 9.292, 19.143], [5.237, 5.71, 22.779], [9.5, 5.758, 18.739], [8.046, 5.713, 22.732], [6.914, 2.193, 19.133], [5.62, 9.078, 17.311], [0.312, 3.963, 20.967], [6.934, 9.371, 18.972], [0.313, 7.463, 20.966], [10.49, 9.212, 22.779], [9.343, 7.462, 22.359], [9.737, 0.395, 17.131], [9.493, 2.197, 18.91], [5.75, 5.719, 17.322], [1.61, 7.42, 17.337], [0.5, 9.206, 17.53], [4.091, 3.96, 22.357], [8.092, 0.462, 20.774], [9.502, 9.209, 18.977], [8.048, 2.214, 22.734], [8.094, 7.461, 20.774], [0.474, 2.236, 17.415], [4.262, 5.645, 18.788], [6.68, 2.212, 21.259], [4.161, 9.195, 18.788], [7.295, 1.036, 16.92], [8.535, 7.745, 14.549], [2.842, 0.462, 20.77], [5.564, 0.462, 20.967], [9.345, 0.461, 22.357], [0.313, 0.462, 20.963], [1.427, 5.714, 21.253], [3.103, 7.386, 18.645], [5.239, 2.211, 22.783], [6.68, 9.212, 21.256], [8.373, 0.459, 18.688], [5.566, 7.461, 20.966], [9.342, 3.961, 22.36], [8.048, 9.214, 22.732], [8.337, 7.478, 18.686], [2.84, 3.962, 20.772], [10.489, 5.712, 22.781], [1.752, 3.934, 17.123], [5.671, 2.29, 17.61], [8.67, 1.352, 15.423], [9.009, 0.03, 14.304], [0.04, 1.94, 15.358], [7.797, 2.636, 14.513], [0.182, 6.528, 11.816], [7.208, 4.552, 14.009], [5.573, 4.114, 12.967], [6.189, 5.975, 15.249], [9.735, 3.873, 17.098], [0.766, 0.1, 14.382]]}, "structure_after_r2SCAN": {"cell_angstrom": [10.5, 10.5, 28.0], "elements": "O O O O O O O O O Si O O Si Si O Si Si Si O O O O O O O Si O O O O O Si O O O O O O O O O O Si Si Si O Si O O O Si O O O Si Si O O Si Si Si O Si O Si Si O O Si O Si Si O Hf O O O O O O O Hf Hf O O O Hf Hf O Hf O O O Hf Hf O Hf O O O Hf O O O O O O Hf O O O O Hf O O Hf O Hf Hf O O O O Hf O Hf O O O O O Hf O Hf Hf O Hf Hf O Hf O Hf O O O Nb Nb O O O O Lu O O O Lu", "tags": "100100010010101110101101110110001101111000110010000000101110111110110000222121121221112121122211111112121211212221111122122112111222221221222122111111111111", "positions_angstrom": [[2.324, 2.586, 10.09], [7.977, 2.748, 6.844], [0.426, 9.484, 7.426], [2.389, 10.218, 13.077], [2.584, 2.646, 5.716], [4.185, 0.449, 6.177], [9.515, 9.741, 5.239], [1.593, 5.771, 9.814], [2.039, 4.202, 7.743], [7.746, 1.691, 8.039], [0.11, 9.83, 12.183], [6.371, 1.012, 7.582], [2.638, 1.149, 9.414], [0.568, 9.525, 5.8], [7.073, 3.932, 17.303], [5.286, 5.042, 9.653], [1.628, 5.896, 11.416], [9.56, 9.828, 8.214], [6.429, 10.149, 10.225], [1.297, 8.131, 5.302], [8.608, 6.111, 10.112], [4.16, 0.654, 9.618], [8.597, 4.931, 5.602], [8.594, 8.176, 11.784], [7.51, 2.041, 9.616], [2.168, 2.878, 11.691], [0.085, 3.268, 6.214], [0.137, 6.134, 15.507], [5.475, 6.25, 10.72], [8.351, 9.051, 7.458], [9.152, 0.88, 8.044], [5.559, 10.349, 6.835], [3.592, 2.54, 12.378], [8.245, 5.768, 12.722], [2.138, 6.81, 7.478], [1.79, 0.035, 10.262], [9.652, 9.409, 9.757], [6.095, 1.769, 11.828], [1.687, 4.376, 12.013], [9.245, 4.48, 8.186], [2.243, 1.184, 7.869], [7.773, 6.522, 7.553], [9.044, 6.593, 11.611], [4.512, 7.31, 11.512], [9.147, 3.828, 6.678], [1.614, 5.299, 5.42], [5.077, 3.04, 11.934], [8.038, 7.598, 5.217], [1.598, 0.23, 5.467], [6.657, 4.666, 8.813], [1.607, 3.85, 6.224], [4.051, 5.562, 8.736], [10.165, 6.702, 6.582], [6.602, 9.758, 5.696], [7.076, 1.016, 10.808], [1.216, 6.734, 6.143], [1.106, 1.734, 12.205], [5.333, 7.689, 12.852], [4.99, 9.75, 9.617], [2.69, 1.112, 6.299], [9.946, 7.586, 15.495], [2.995, 6.708, 11.817], [9.248, 9.577, 11.314], [4.313, 8.596, 10.514], [1.498, 0.138, 11.836], [8.066, 5.465, 8.734], [4.899, 3.7, 10.457], [8.374, 0.411, 11.572], [8.619, 6.443, 6.181], [5.19, 9.317, 8.067], [2.451, 5.576, 8.491], [8.099, 9.102, 5.846], [5.683, 4.006, 21.1], [4.213, 7.507, 22.487], [2.918, 2.26, 22.862], [7.028, 7.479, 17.412], [5.36, 9.256, 22.913], [7.078, 5.719, 19.21], [4.536, 7.434, 17.176], [8.213, 4.008, 20.91], [6.014, 9.179, 15.452], [6.8, 5.756, 21.39], [1.549, 2.26, 21.387], [1.863, 2.218, 19.196], [1.848, 5.653, 19.238], [4.84, 0.652, 17.324], [1.55, 9.258, 21.385], [0.58, 5.611, 17.413], [10.611, 2.256, 22.914], [3.228, 0.486, 18.765], [0.518, 8.844, 15.467], [2.918, 9.261, 22.86], [2.917, 5.762, 22.861], [4.213, 0.506, 22.49], [8.482, 4.038, 18.768], [4.644, 3.797, 17.189], [3.196, 4.007, 18.785], [4.41, 2.272, 19.156], [1.877, 0.444, 17.196], [9.623, 7.759, 17.128], [6.633, 7.749, 14.352], [2.963, 7.508, 20.902], [1.83, 9.34, 19.269], [5.358, 5.756, 22.912], [9.603, 5.818, 18.854], [8.168, 5.759, 22.866], [7.012, 2.249, 19.263], [5.708, 9.099, 17.409], [0.433, 4.009, 21.1], [7.036, 9.417, 19.088], [0.434, 7.509, 21.1], [10.612, 9.258, 22.913], [9.464, 7.508, 22.492], [9.806, 0.43, 17.247], [9.593, 2.234, 19.03], [5.845, 5.757, 17.435], [1.688, 7.466, 17.48], [0.588, 9.258, 17.654], [4.212, 4.006, 22.49], [8.213, 0.508, 20.908], [9.612, 9.254, 19.12], [8.169, 2.26, 22.867], [8.215, 7.507, 20.908], [0.57, 2.278, 17.542], [4.37, 5.684, 18.909], [6.8, 2.258, 21.392], [4.271, 9.229, 18.906], [7.372, 1.08, 17.054], [8.622, 7.776, 14.645], [2.963, 0.508, 20.904], [5.685, 0.508, 21.1], [9.466, 0.507, 22.491], [0.434, 0.508, 21.096], [1.548, 5.76, 21.386], [3.198, 7.429, 18.767], [5.36, 2.257, 22.917], [6.801, 9.258, 21.39], [8.465, 0.498, 18.812], [5.687, 7.507, 21.099], [9.463, 4.007, 22.494], [8.169, 9.26, 22.865], [8.434, 7.529, 18.81], [2.96, 4.008, 20.906], [10.61, 5.758, 22.915], [1.847, 3.97, 17.258], [5.76, 2.322, 17.746], [8.756, 1.41, 15.548], [9.056, 0.085, 14.421], [0.137, 1.968, 15.482], [7.872, 2.691, 14.643], [0.187, 6.541, 11.821], [7.235, 4.577, 14.051], [5.617, 4.07, 13.006], [6.272, 6.03, 15.334], [9.826, 3.917, 17.229], [0.822, 0.126, 14.445]]}, "run_times": ["melt and quench of 2 cells with the learned potential PET-MAD, 64 runs (156 atoms): 2,317 to 8,830 s each on 4 vCPUs (AMD EPYC, Intel Xeon).", "r²SCAN relaxation, 128 runs (156 atoms): 82 to 700 s each on 16 vCPUs (AMD EPYC, Intel Xeon).", "HSE06 single point, 4 runs (156 atoms): 394 to 645 s each on 16 vCPUs (AMD EPYC, Intel Xeon)."]}